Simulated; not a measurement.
{"formula": "BaNi2P2", "space_group": "I4/mmm", "property": "Bader charges", "method": {"name": "r²SCAN, with Bader's analysis of the density", "program": "our DFT code", "known_error": "In our tests on over 100 crystals, our DFT code's and VASP's mean charges of an element differed by 0.01 e in the median, and by about 0.3 e at most, in perchlorates, where our DFT code's match a calculation with all the electrons."}, "notes": ["A Bader charge is not an oxidation state: in a salt it's usually smaller, and in an alloy it also counts how the atoms share the space.", "Our own script averages the atoms' charges, and gives any maximum of the density on a bond between two like atoms of a non-metal or metalloid to those atoms.", "Electrons between the atoms, as in an electride, count as an atom's unless the density has a maximum there."], "structure": {"cell": {"a": 3.914, "c": 11.994}, "sites": [["Ba", "2a", 0, 0, 0], ["Ni", "4d", 0, 0.5, 0.25], ["P", "4e", 0, 0, 0.3393]], "relaxed_in": "r²SCAN", "starting_structure": "a calculated one from the Materials Project"}, "values": {"mean_charges_e": {"Ba": 1.31, "Ni": 0.12, "P": -0.78}, "mean_basin_volumes_Å3": {"Ba": 25.2, "Ni": 12.3, "P": 21.0}}, "ground_state": {"method": "r²SCAN", "program": "our DFT code", "energy_above_hull_meV_per_atom": 0, "magnetic_order": "none"}, "run_times": {"this_property": ["Our DFT code, r²SCAN single point with Bader charges (5 atoms, 972 k-points): 21 s on 4 vCPUs (AMD EPYC)."]}}